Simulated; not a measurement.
{"series": "Er on Al's site in different crystals", "what_changes": "the host, in order of its band gap", "about": "These values are gathered from the members' own records, and the series may have further members that aren't given here. A pair of members is compared in the methods that have both. The methods disagree on it if two put it in opposite orders, each by more than any stated margin, and it's otherwise too close to tell if one is within that margin. Signs are counted likewise. A percentage is null where the mean size is within the margin. Agreement between methods doesn't show that they're right.", "quantities": [{"quantity": "the donor level, at which it stops being positive, in eV below the conduction-band bottom", "methods_and_checks": ["Each member is one guest atom in a supercell at one k-point, corrected for the cell's size, and usually by a larger cell in r²SCAN, which in narrow gaps has four. With VASP its structures were searched for in PBEsol and relaxed in r²SCAN, with rVV10 where that is named. The hybrids HSE06 and DD-RSH-CAM, in our DFT code, start mainly from those and from each other's, and r²SCAN's levels are set against HSE06's band edges, so the three aren't independent. Spin–orbit coupling is left out. Where an element has several sites, members may be on different ones. A value that isn't settled is left out, and the members' own records have further doubts. On 104 measured levels r²SCAN was 14% of the gap off on average, which passed our mark. It missed on 3d metals on a site and in Ge. On 105 measured levels HSE06 was 13% of the gap off on average, which passed our mark. It missed on 3d metals on a site, on interstitials and in Ge. On 98 measured levels DD-RSH-CAM was 16% of the gap off on average, which passed our mark. It missed on 3d metals on a site, on interstitials, in Ge, on single acceptors, on interstitial hydrogen and on 3d metals. The tests of the method as it's run here weren't blind: the calculation, and our rules for which values count, were refined after results on those cases had been seen, though nothing was fitted to them. In earlier blind tests against measurement, all three passed our mark on hydrogen and missed it on single donors, and r²SCAN passed it on 3d metals and missed it on single acceptors. A level in the gap is never negative, so the tally of signs says nothing here."], "members": [{"member": "In3AlAs4 (P-43m)", "note": "None was found in each method. Its 4f electrons are held in the core."}, {"member": "GaAlSb2 (P-4m2)", "note": "None was found in each method. Its 4f electrons are held in the core."}, {"member": "Al2SbAs (P-4m2)", "note": "None was found in each method. Its 4f electrons are held in the core."}, {"member": "Ga7AlAs8 (F-43m)", "note": "None was found in each method. Its 4f electrons are held in the core."}, {"member": "Al4Sb3As (P-43m)", "note": "None was found in each method. Its 4f electrons are held in the core."}, {"member": "Ga3AlAs4 (P-43m)", "note": "None was found in each method. Its 4f electrons are held in the core."}, {"member": "Al8SbAs7 (F-43m)", "note": "None was found in each method. Its 4f electrons are held in the core."}, {"member": "AlSb (F-43m)", "note": "None was found in r²SCAN+rVV10 and HSE06. None is counted, though there may be one, in DD-RSH-CAM. Its 4f electrons are held in the core."}, {"member": "GaAlAs2 (P-4m2)", "note": "None was found in each method. Its 4f electrons are held in the core."}, {"member": "AlAs (F-43m)", "note": "None was found in HSE06. None is counted, though there may be one, in r²SCAN. It isn't settled in DD-RSH-CAM. Its 4f electrons are held in the core. It has no larger supercell."}, {"member": "InAl3As4 (P-43m)", "note": "None was found in each method. Its 4f electrons are held in the core."}, {"member": "Ga3AlP4 (P-43m)", "note": "None was found in each method. Its 4f electrons are held in the core."}, {"member": "InAlP2 (P-4m2)", "note": "None was found in each method. Its 4f electrons are held in the core."}, {"member": "AlP (F-43m)", "note": "None is counted, though there may be one, in r²SCAN. It isn't settled in HSE06 and DD-RSH-CAM. Its 4f electrons are held in the core. It has no larger supercell."}, {"member": "GaAl3P4 (P-43m)", "note": "None was found in each method. Its 4f electrons are held in the core."}, {"member": "InAl3P4 (P-43m)", "note": "None was found in each method. Its 4f electrons are held in the core."}, {"member": "YAl3N4 (Cm)", "note": "None was found in r²SCAN. It isn't settled in HSE06 and DD-RSH-CAM. Its 4f electrons are held in the core."}, {"member": "InAl7N8 (Cm)", "note": "It rests on a trapped carrier's orbital in r²SCAN. None is counted, though there may be one, in HSE06. Its 4f electrons are held in the core.", "r²SCAN": 4.29, "DD-RSH-CAM": 4.72}, {"member": "Al7BN8 (Cm)", "note": "It is (+2/0) in each method. Its 4f electrons are held in the core.", "r²SCAN": 4.0, "HSE06": 3.96, "DD-RSH-CAM": 4.15}, {"member": "LaAlO3 (R-3c)", "note": "It rests on a trapped carrier's orbital in r²SCAN. Its 4f electrons are held in the core. It has no larger supercell.", "r²SCAN": 4.67, "HSE06": 5.16, "DD-RSH-CAM": 5.32}, {"member": "GaAl7N8 (Cm)", "note": "It rests on a trapped carrier's orbital in r²SCAN. It isn't settled in HSE06. Its 4f electrons are held in the core.", "r²SCAN": 4.81, "DD-RSH-CAM": 5.28}, {"member": "ScAl7N8 (Cm)", "note": "None is counted, though there may be one, in r²SCAN. It isn't settled in HSE06 and DD-RSH-CAM. Its 4f electrons are held in the core."}, {"member": "AlN (P6_3mc)", "note": "It rests on a trapped carrier's orbital in r²SCAN. It isn't settled in HSE06. Its 4f electrons are held in the core.", "r²SCAN": 5.16, "DD-RSH-CAM": 5.66}, {"member": "Y3Al5O12 (Ia-3d)", "note": "None was found in r²SCAN. It isn't settled in HSE06 and DD-RSH-CAM. Its 4f electrons are held in the core."}, {"member": "MgAl2O4 (Fd-3m)", "note": "None was found in r²SCAN. It isn't settled in HSE06 and DD-RSH-CAM. Its 4f electrons are held in the core."}, {"member": "Al2O3 (R-3c)", "note": "It rests on a trapped carrier's orbital in r²SCAN. Its 4f electrons are held in the core.", "r²SCAN": 6.95, "HSE06": 7.74, "DD-RSH-CAM": 8.23}, {"member": "AlF3 (R-3c)", "note": "It rests on a trapped carrier's orbital in r²SCAN. It isn't settled in HSE06. Its 4f electrons are held in the core.", "r²SCAN": 8.67, "DD-RSH-CAM": 12.17}], "agreement": {"margin": 0.05, "all methods": {"on_each_member's_sign": {"agree": 7, "disagree": 0}, "on_each_pair's_order": {"agree": 20, "disagree": 0, "too_close_to_tell": 1}}, "DD-RSH-CAM against r²SCAN": {"on_each_member's_sign": {"agree": 7, "disagree": 0}, "on_each_pair's_order": {"agree": 20, "disagree": 0, "too_close_to_tell": 1}, "mean_difference": 0.997, "mean_absolute_difference_as_percent_of_the_mean_size": 18.1, "mean_absolute_difference_in_changes_between_members_as_percent_of_their_mean_size": 60.2}, "HSE06 against r²SCAN": {"on_each_member's_sign": {"agree": 3, "disagree": 0}, "on_each_pair's_order": {"agree": 3, "disagree": 0}, "mean_difference": 0.413, "mean_absolute_difference_as_percent_of_the_mean_size": 8.5, "mean_absolute_difference_in_changes_between_members_as_percent_of_their_mean_size": 28.1}}}, {"quantity": "the acceptor level, at which it turns negative, in eV above the valence-band top", "methods_and_checks": ["Each member is one guest atom in a supercell at one k-point, corrected for the cell's size, and usually by a larger cell in r²SCAN, which in narrow gaps has four. With VASP its structures were searched for in PBEsol and relaxed in r²SCAN, with rVV10 where that is named. The hybrids HSE06 and DD-RSH-CAM, in our DFT code, start mainly from those and from each other's, and r²SCAN's levels are set against HSE06's band edges, so the three aren't independent. Spin–orbit coupling is left out. Where an element has several sites, members may be on different ones. A value that isn't settled is left out, and the members' own records have further doubts. On 104 measured levels r²SCAN was 14% of the gap off on average, which passed our mark. It missed on 3d metals on a site and in Ge. On 105 measured levels HSE06 was 13% of the gap off on average, which passed our mark. It missed on 3d metals on a site, on interstitials and in Ge. On 98 measured levels DD-RSH-CAM was 16% of the gap off on average, which passed our mark. It missed on 3d metals on a site, on interstitials, in Ge, on single acceptors, on interstitial hydrogen and on 3d metals. The tests of the method as it's run here weren't blind: the calculation, and our rules for which values count, were refined after results on those cases had been seen, though nothing was fitted to them. In earlier blind tests against measurement, all three passed our mark on hydrogen and missed it on single donors, and r²SCAN passed it on 3d metals and missed it on single acceptors. A level in the gap is never negative, so the tally of signs says nothing here."], "members": [{"member": "In3AlAs4 (P-43m)", "note": "None was found in each method. Its 4f electrons are held in the core."}, {"member": "GaAlSb2 (P-4m2)", "note": "None was found in each method. Its 4f electrons are held in the core."}, {"member": "Al2SbAs (P-4m2)", "note": "None was found in each method. Its 4f electrons are held in the core."}, {"member": "Ga7AlAs8 (F-43m)", "note": "None was found in each method. Its 4f electrons are held in the core."}, {"member": "Al4Sb3As (P-43m)", "note": "None was found in each method. Its 4f electrons are held in the core."}, {"member": "Ga3AlAs4 (P-43m)", "note": "None was found in each method. Its 4f electrons are held in the core."}, {"member": "Al8SbAs7 (F-43m)", "note": "None was found in each method. Its 4f electrons are held in the core."}, {"member": "AlSb (F-43m)", "note": "None was found in r²SCAN+rVV10 and HSE06. None is counted, though there may be one, in DD-RSH-CAM. Its 4f electrons are held in the core."}, {"member": "GaAlAs2 (P-4m2)", "note": "None was found in each method. Its 4f electrons are held in the core."}, {"member": "AlAs (F-43m)", "note": "None was found in HSE06. None is counted, though there may be one, in r²SCAN. It isn't settled in DD-RSH-CAM. Its 4f electrons are held in the core. It has no larger supercell."}, {"member": "InAl3As4 (P-43m)", "note": "None was found in each method. Its 4f electrons are held in the core."}, {"member": "Ga3AlP4 (P-43m)", "note": "None was found in each method. Its 4f electrons are held in the core."}, {"member": "InAlP2 (P-4m2)", "note": "None was found in each method. Its 4f electrons are held in the core."}, {"member": "AlP (F-43m)", "note": "None is counted, though there may be one, in r²SCAN. It isn't settled in HSE06 and DD-RSH-CAM. Its 4f electrons are held in the core. It has no larger supercell."}, {"member": "GaAl3P4 (P-43m)", "note": "None was found in each method. Its 4f electrons are held in the core."}, {"member": "InAl3P4 (P-43m)", "note": "None was found in each method. Its 4f electrons are held in the core."}, {"member": "YAl3N4 (Cm)", "note": "None was found in r²SCAN. It isn't settled in HSE06 and DD-RSH-CAM. Its 4f electrons are held in the core."}, {"member": "InAl7N8 (Cm)", "note": "None is counted, though there may be one, in each method. Its 4f electrons are held in the core."}, {"member": "Al7BN8 (Cm)", "note": "None is counted, though there may be one, in r²SCAN. It isn't settled in HSE06 and DD-RSH-CAM. Its 4f electrons are held in the core."}, {"member": "LaAlO3 (R-3c)", "note": "None was found in r²SCAN and HSE06. None is counted, though there may be one, in DD-RSH-CAM. Its 4f electrons are held in the core. It has no larger supercell."}, {"member": "GaAl7N8 (Cm)", "note": "None is counted, though there may be one, in r²SCAN and DD-RSH-CAM. It isn't settled in HSE06. Its 4f electrons are held in the core."}, {"member": "ScAl7N8 (Cm)", "note": "None is counted, though there may be one, in r²SCAN. It isn't settled in HSE06. Its 4f electrons are held in the core.", "DD-RSH-CAM": 5.97}, {"member": "AlN (P6_3mc)", "note": "None was found in r²SCAN and DD-RSH-CAM. It isn't settled in HSE06. Its 4f electrons are held in the core."}, {"member": "Y3Al5O12 (Ia-3d)", "note": "None was found in r²SCAN. It isn't settled in HSE06 and DD-RSH-CAM. Its 4f electrons are held in the core."}, {"member": "MgAl2O4 (Fd-3m)", "note": "None was found in r²SCAN. It isn't settled in HSE06. Its 4f electrons are held in the core.", "DD-RSH-CAM": 9.05}, {"member": "Al2O3 (R-3c)", "note": "It is (0/−2) in DD-RSH-CAM. None was found in r²SCAN and HSE06. Its 4f electrons are held in the core.", "DD-RSH-CAM": 9.5}, {"member": "AlF3 (R-3c)", "note": "None was found in r²SCAN and DD-RSH-CAM. It isn't settled in HSE06. Its 4f electrons are held in the core."}]}, {"quantity": "formation energy from the elements at 0 K, with the Fermi level in mid-gap, in eV", "methods_and_checks": ["The guest comes from its element at 0 K, and any atom that it replaces returns to its own, so no compound limits their chemical potentials. The Fermi level is in the middle of HSE06's gap, and each method has its own lowest charge there. The elements have r²SCAN's structures and magnetic orders in each method, but for weak moments and moves worth under 0.05 eV, and any change that r²SCAN found in a larger supercell is added in each. Unless it's noted otherwise, the r²SCAN and rev-vdW-DF2 values are VASP's, shifted by our DFT code's difference from it on single points in r²SCAN. The HSE06 value comes from the same code and supercells as its levels, with no dispersion forces. The rev-vdW-DF2 value comes from single points in VASP on r²SCAN's structures and spins, at each charge within 0.5 eV of the lowest in r²SCAN. HSE06's and rev-vdW-DF2's formation energies haven't been checked against measurements."], "members": [{"member": "In3AlAs4 (P-43m)", "note": "The 4f electrons of Er are held in the core, in the metal too, which may move all these values alike by some tenths of an eV. Its 4f electrons are held in the core.", "r²SCAN+rVV10": -0.76, "HSE06": -0.65, "rev-vdW-DF2": -0.28}, {"member": "GaAlSb2 (P-4m2)", "note": "The 4f electrons of Er are held in the core, in the metal too, which may move all these values alike by some tenths of an eV. Its 4f electrons are held in the core.", "r²SCAN+rVV10": -0.01, "HSE06": 0.09, "rev-vdW-DF2": 0.36}, {"member": "Al2SbAs (P-4m2)", "note": "The 4f electrons of Er are held in the core, in the metal too, which may move all these values alike by some tenths of an eV. Its 4f electrons are held in the core.", "r²SCAN+rVV10": -0.39, "HSE06": -0.28, "rev-vdW-DF2": 0.01}, {"member": "Ga7AlAs8 (F-43m)", "note": "The 4f electrons of Er are held in the core, in the metal too, which may move all these values alike by some tenths of an eV. Its 4f electrons are held in the core.", "r²SCAN": -0.04, "HSE06": 0.07, "rev-vdW-DF2": 0.34}, {"member": "Al4Sb3As (P-43m)", "note": "The 4f electrons of Er are held in the core, in the metal too, which may move all these values alike by some tenths of an eV. Its 4f electrons are held in the core.", "r²SCAN+rVV10": -0.31, "HSE06": -0.23, "rev-vdW-DF2": 0.08}, {"member": "Ga3AlAs4 (P-43m)", "note": "The 4f electrons of Er are held in the core, in the metal too, which may move all these values alike by some tenths of an eV. Its 4f electrons are held in the core.", "r²SCAN": -0.05, "HSE06": 0.04, "rev-vdW-DF2": 0.35}, {"member": "Al8SbAs7 (F-43m)", "note": "The 4f electrons of Er are held in the core, in the metal too, which may move all these values alike by some tenths of an eV. Its 4f electrons are held in the core.", "r²SCAN": -0.58, "HSE06": -0.5, "rev-vdW-DF2": -0.15}, {"member": "AlSb (F-43m)", "note": "The 4f electrons of Er are held in the core, in the metal too, which may move all these values alike by some tenths of an eV. Its 4f electrons are held in the core.", "r²SCAN+rVV10": -0.16, "HSE06": -0.07, "rev-vdW-DF2": 0.2}, {"member": "GaAlAs2 (P-4m2)", "note": "The 4f electrons of Er are held in the core, in the metal too, which may move all these values alike by some tenths of an eV. Its 4f electrons are held in the core.", "r²SCAN": -0.15, "HSE06": -0.05, "rev-vdW-DF2": 0.25}, {"member": "AlAs (F-43m)", "note": "The 4f electrons of Er are held in the core, in the metal too, which may move all these values alike by some tenths of an eV. Its 4f electrons are held in the core. It has no larger supercell.", "r²SCAN": -0.22, "HSE06": -0.11, "rev-vdW-DF2": 0.17}, {"member": "InAl3As4 (P-43m)", "note": "The 4f electrons of Er are held in the core, in the metal too, which may move all these values alike by some tenths of an eV. Its 4f electrons are held in the core.", "r²SCAN": -0.5, "HSE06": -0.43, "rev-vdW-DF2": -0.08}, {"member": "Ga3AlP4 (P-43m)", "note": "The 4f electrons of Er are held in the core, in the metal too, which may move all these values alike by some tenths of an eV. Its 4f electrons are held in the core.", "r²SCAN": 0.26, "HSE06": 0.33, "rev-vdW-DF2": 0.58}, {"member": "InAlP2 (P-4m2)", "note": "The 4f electrons of Er are held in the core, in the metal too, which may move all these values alike by some tenths of an eV. Its 4f electrons are held in the core.", "r²SCAN": -0.5, "HSE06": -0.46, "rev-vdW-DF2": -0.13}, {"member": "AlP (F-43m)", "note": "The 4f electrons of Er are held in the core, in the metal too, which may move all these values alike by some tenths of an eV. Its 4f electrons are held in the core. It has no larger supercell.", "r²SCAN": 0.01, "HSE06": 0.07, "rev-vdW-DF2": 0.32}, {"member": "GaAl3P4 (P-43m)", "note": "The 4f electrons of Er are held in the core, in the metal too, which may move all these values alike by some tenths of an eV. Its 4f electrons are held in the core.", "r²SCAN": 0.06, "HSE06": 0.11, "rev-vdW-DF2": 0.39}, {"member": "InAl3P4 (P-43m)", "note": "The 4f electrons of Er are held in the core, in the metal too, which may move all these values alike by some tenths of an eV. Its 4f electrons are held in the core.", "r²SCAN": -0.31, "HSE06": -0.28, "rev-vdW-DF2": 0.04}, {"member": "YAl3N4 (Cm)", "note": "The 4f electrons of Er are held in the core, in the metal too, which may move all these values alike by some tenths of an eV. Its 4f electrons are held in the core.", "r²SCAN": -0.41, "HSE06": -0.36, "rev-vdW-DF2": -0.15}, {"member": "Al7BN8 (Cm)", "note": "The shift of VASP's values is 0.23 eV upwards. The 4f electrons of Er are held in the core, in the metal too, which may move all these values alike by some tenths of an eV. Its 4f electrons are held in the core.", "r²SCAN": 1.08, "HSE06": 1.14, "rev-vdW-DF2": 1.39}, {"member": "LaAlO3 (R-3c)", "note": "The shift of VASP's values is 0.51 eV upwards. The 4f electrons of Er are held in the core, in the metal too, which may move all these values alike by some tenths of an eV. Its 4f electrons are held in the core. It has no larger supercell.", "r²SCAN": 1.77, "HSE06": 1.73, "rev-vdW-DF2": 1.94}, {"member": "AlN (P6_3mc)", "note": "The shift of VASP's values is 0.24 eV upwards. The 4f electrons of Er are held in the core, in the metal too, which may move all these values alike by some tenths of an eV. Its 4f electrons are held in the core.", "r²SCAN": 1.3, "rev-vdW-DF2": 1.5}, {"member": "Y3Al5O12 (Ia-3d)", "note": "The shift of VASP's values is 0.38 eV upwards. The 4f electrons of Er are held in the core, in the metal too, which may move all these values alike by some tenths of an eV. Its 4f electrons are held in the core.", "r²SCAN": -0.11, "HSE06": -0.09, "rev-vdW-DF2": 0.09}, {"member": "MgAl2O4 (Fd-3m)", "note": "The shift of VASP's values is 0.46 eV upwards. The 4f electrons of Er are held in the core, in the metal too, which may move all these values alike by some tenths of an eV. Its 4f electrons are held in the core.", "r²SCAN": 0.85, "rev-vdW-DF2": 1.1}, {"member": "Al2O3 (R-3c)", "note": "The shift of VASP's values is 0.42 eV upwards. The 4f electrons of Er are held in the core, in the metal too, which may move all these values alike by some tenths of an eV. Its 4f electrons are held in the core.", "r²SCAN": 1.11, "HSE06": 1.15, "rev-vdW-DF2": 1.39}, {"member": "AlF3 (R-3c)", "note": "The shift of VASP's values is 0.37 eV upwards. The 4f electrons of Er are held in the core, in the metal too, which may move all these values alike by some tenths of an eV. Its 4f electrons are held in the core.", "r²SCAN": -0.72, "rev-vdW-DF2": -0.74}], "agreement": {"margin": 0.1, "all methods": {"on_each_member's_sign": {"agree": 11, "disagree": 3, "too_close_to_tell": 10}, "on_each_pair's_order": {"agree": 222, "disagree": 0, "too_close_to_tell": 39}}, "HSE06 against rev-vdW-DF2": {"on_each_member's_sign": {"agree": 9, "disagree": 1, "too_close_to_tell": 11}, "on_each_pair's_order": {"agree": 174, "disagree": 0, "too_close_to_tell": 36}, "mean_difference": -0.28, "mean_absolute_difference_as_percent_of_the_mean_size": 67.8, "mean_absolute_difference_in_changes_between_members_as_percent_of_their_mean_size": 9.9}, "r²SCAN against rev-vdW-DF2": {"on_each_member's_sign": {"agree": 10, "disagree": 2, "too_close_to_tell": 7}, "on_each_pair's_order": {"agree": 147, "disagree": 0, "too_close_to_tell": 24}, "mean_difference": -0.303, "mean_absolute_difference_as_percent_of_the_mean_size": 52.2, "mean_absolute_difference_in_changes_between_members_as_percent_of_their_mean_size": 15.3}, "r²SCAN+rVV10 against rev-vdW-DF2": {"on_each_member's_sign": {"agree": 1, "disagree": 1, "too_close_to_tell": 3}, "on_each_pair's_order": {"agree": 9, "disagree": 0, "too_close_to_tell": 1}, "mean_difference": -0.4, "mean_absolute_difference_as_percent_of_the_mean_size": 215.1, "mean_absolute_difference_in_changes_between_members_as_percent_of_their_mean_size": 18.4}}}]}